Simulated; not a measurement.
{"formula": "TaVTe4", "space_group": "P2/m", "property": "relaxed structure and formation energy", "method": {"name": "r²SCAN+rVV10", "program": "dft", "known_error": "On layered crystals in our tests, it missed measured formation enthalpies by 0.08 eV per atom and volumes by 1.9% on average. Its competing phases and elements may have used any of our builds. Put on one zero, their energies agreed within 0.13 meV per atom in nine of ten, but about one magnetic run in fifty ended in another state."}, "notes": ["A learned potential took the relaxation's first steps, and DFT finished it. No distortion of lower symmetry was looked for, except any that an order of spins or orbitals brings, so the crystal may be unstable against one.", "The values with spin–orbit coupling rest on a further run, with no atom moved and the spins started along c. All the others leave it out.", "The hull is built from a list of measured and predicted phases of these elements, in the same method. Most of those were relaxed by a learned potential and then loosely by DFT, which in a few left the potential's cell as it was.", "In our tests the cohesive energies of 22 transition metals missed by 0.4 eV per atom on average, and a compound carries its elements' errors in proportion.", "A label such as Te1 counts that element's sites, in the structure's order.", "The formation energy is relative to bcc Ta, bcc V and trigonal Te.", "Our list of phases has no other structure of this formula, so none was compared.", "r²SCAN+rVV10 can give a metal moments that are too large, or that the real one lacks, and can choose the wrong order."], "caution": "Some of these results are doubtful; see the notes after them.", "values": {"formation_energy_eV_per_atom": -0.444, "energy_above_hull_meV_per_atom": 44, "cohesive_energy_eV_per_atom": 4.33, "band_gap_eV": 0.0, "states_at_fermi_level_per_eV_per_atom": 0.11, "unenhanced_sommerfeld_coefficient_mJ_per_K2_per_mol_of_atoms": 0.27, "density_g_per_cm3": 7.43, "volume_Å3_per_atom": 27.64, "magnetic_order": "antiferromagnetic", "kind_of_order_is_decided_in_this_method": true, "net_moment_μB_per_formula_unit": 0.0, "formation_energy_with_spin_orbit_eV_per_atom": -0.442, "band_gap_with_spin_orbit_eV": 0.0, "states_at_fermi_level_with_spin_orbit_per_eV_per_atom": 0.09, "dimensions_of_bonding": 2, "is_polar": false, "nearest_neighbours_Å": {"V–Te": 2.74, "Ta–Te": 2.78}, "neighbours": {"Ta": "6 Te at 2.78 Å and 2 Ta at 3.66 Å [TaTe₆ octahedron, angles 82 to 98°]", "V": "6 Te (4 at 2.74 and 2 at 2.76 Å) [VTe₆ octahedron, angles 84 to 96°]", "Te1": "2 V at 2.74 Å and 1 Ta at 2.78 Å", "Te2": "1 V at 2.76 Å and 2 Ta at 2.78 Å"}, "shortest_distances_of_other_pairs_Å": {"V–V": 3.66, "Ta–V": 3.72}, "lowest_mixture_of_other_formulas": [{"formula": "TaTe2", "space_group": "C2/m", "share_of_atoms": 0.5, "formation_energy_eV_per_atom": -0.428, "structure_is_from": "the Materials Project"}, {"formula": "VTe2", "space_group": "Pa-3", "share_of_atoms": 0.5, "formation_energy_eV_per_atom": -0.547, "structure_is_by_analogy": true}], "energy_above_that_mixture_meV_per_atom": 44}, "structure": {"cell": {"a": 6.471, "b": 3.656, "c": 7.322, "beta": 106.79}, "sites": [["Ta", "1a", 0, 0, 0], ["V", "1e", 0.5, 0.5, 0], ["Te", "2m", 0.2544, 0, 0.7519], ["Te", "2n", 0.2553, 0.5, 0.2527]], "relaxed_in": "r²SCAN+rVV10", "before_relaxation": {"source": "a calculated one from the Alexandria database", "space_group": "P2/m", "cell": {"a": 6.395, "b": 3.67, "c": 7.659, "beta": 105.74}, "sites": [["Ta", "1a", 0, 0, 0], ["V", "1e", 0.5, 0.5, 0], ["Te", "2m", 0.2621, 0, 0.7622], ["Te", "2n", 0.2535, 0.5, 0.2437]]}}, "notes_on_the_results": {"notes": ["The states at the Fermi level are averaged over about 0.1 eV. Its bands overlap so little that this average may be what gives it most of them, so they and the Sommerfeld coefficient are only rough.", "Through its 6 Te, Ta shares edges with 2 Ta and 4 V. Through its 6 Te, V shares edges with 4 Ta and 2 V.", "The strongest bonds, judged by their lengths, form layers, and the shortest contact between those is Te–Te at 4.06 Å.", "It has no gap, as the valence and conduction bands overlap, by at least 0.03 eV.", "With spin–orbit coupling any gap is at most 0.03 eV.", "Its bands, in r²SCAN+rVV10, touch or overlap only slightly, and that functional can close a real gap."]}, "run_times": {"relaxation_and_ground_state": ["The learned potential PET-OMat, first guess at the structure, which DFT may not use (6 atoms): 9 s on 4 vCPUs (Intel Xeon).", "r²SCAN+rVV10 single point, 2 runs (6 atoms): 10 s (60 k-points, spin-polarised) and 11 s (200 k-points, light settings) on 4 vCPUs (AMD EPYC).", "r²SCAN+rVV10 single point, 18 runs (spin-polarised, light settings): from 6 s (6 atoms, 200 k-points) to 32 s (24 atoms, 60 k-points) on 16 vCPUs (AMD EPYC), summing to 3.3 min.", "r²SCAN+rVV10 relaxation, 4 runs (spin-polarised): from 20 s (6 atoms, 210 k-points, 8 steps) to 65 s (12 atoms, 120 k-points, 8 steps) on 16 vCPUs (AMD EPYC), summing to 2.5 min.", "r²SCAN+rVV10 single point with band energies, 3 runs (12 atoms, 270 k-points, spin-polarised): from 39 s (bands at 67 k-points) to 70 s (bands at 218 k-points) on 16 vCPUs (AMD EPYC), summing to 2.5 min.", "r²SCAN+rVV10 single point with density of states (12 atoms, 70 k-points, 560-point k-mesh for the density of states, spin-polarised): 44 s on 16 vCPUs (AMD EPYC).", "r²SCAN+rVV10+SOC single point with density of states (12 atoms, 70 k-points, 560-point k-mesh for the density of states): 8.4 min on 16 vCPUs (AMD EPYC).", "r²SCAN+rVV10+SOC single point with band energies (12 atoms, 70 k-points, bands at 13 k-points): 42 s on 16 vCPUs (AMD EPYC).", "Together these used 4.8 vCPU-hours."]}}